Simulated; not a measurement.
{"formula": "Sr(N3)2", "space_group": "Fddd", "property": "the electronic and static permittivities, Born charges and optical vibrations at Γ", "method": {"name": "the dielectric response, starting from the crystal as relaxed in r²SCAN0", "program": "our DFT code", "run_in": "r²SCAN0", "as_run": ["Our DFT code calculated the response to a field and the vibrations at Γ by perturbation theory in r²SCAN0, for the relaxed crystal. The force constants come from a coarser k-mesh than usual, and are corrected by the change that r²SCAN shows between the two."], "by_quantity": ["birefringence: r²SCAN0, of the electrons alone, at long wavelengths; in size", "refractive index: r²SCAN0, of the electrons alone, at long wavelengths"], "in_general": "Perturbation theory gives the electronic permittivity and, except in most magnets, the Born charges. Where it can't take the ground state's functional, another stands in. Harmonic vibrations give the ions' part. Against measurements, r²SCAN's electronic permittivity was typically 5% off (HSE06's 2%), at worst 31% high or 66% low, and the top frequency 3%. Across 120 crystals, r²SCAN's static permittivity was typically 4% off below 20, and 21% above. Our DFT code gives the electrons' response and force constants. A repeat uses VASP. Our own scripts take slopes where runs give only forces or Berry phases, impose symmetry and sum rules, find the modes, and apply Gonze and Lee's formulas."}, "notes": ["Our DFT code calculated the response to a field and the vibrations at Γ by perturbation theory in r²SCAN0, for the relaxed crystal. The force constants come from a coarser k-mesh than usual, and are corrected by the change that r²SCAN shows between the two."], "values": {"electronic_permittivity": 2.73, "static_permittivity": 6.1, "refractive_index": 1.653, "birefringence": 0.341, "lowest_optical_vibration_at_Γ_in_cm⁻¹": 58, "highest_vibration_at_Γ_without_the_longitudinal_shift_in_cm⁻¹": 2247, "highest_vibration_at_Γ_with_the_longitudinal_shift_in_cm⁻¹": 2328}, "structure": {"origin_choice": 2, "cell": {"a": 6.077, "b": 11.537, "c": 11.797}, "sites": [["Sr", "8a", 0.125, 0.125, 0.125], ["N", "16g", 0.125, 0.125, 0.5003], ["N", "32h", 0.0187, 0.309, 0.9985]], "relaxed_in": "r²SCAN0", "starting_structure": "a measured one from the Crystallography Open Database"}, "notes_on_the_results": {"notes": ["Electronic permittivity ε∞, with the ions held: 3.23 along a, 2.84 along b and 2.12 along c, with a mean of 2.73. Well below the gap and above the vibrations, the mean gives a refractive index of 1.653, and the birefringence is 0.341.", "Born charges in e, as means over directions: Sr +2.74 (principal values +2.25, +2.77 and +3.20), N1 +1.41 (principal values +0.02, +0.08 and +4.13), N2 −1.39 (principal values −2.95, −0.76 and −0.45).", "Static permittivity, with the ions free and the cell held: 7.67 along a, 6.03 along b and 4.45 along c, with a mean of 6.05. Of the 3.32 that the ions add to the mean, 1.36 comes from the vibration at 181 cm⁻¹ (kinetic energy 52% N and 48% Sr), 0.77 from that at 159 cm⁻¹ (66% N and 34% Sr) and 0.68 from that at 146 cm⁻¹ (55% N and 45% Sr). The polar vibrations' mean frequency, weighted by what each adds and taken over inverse squares, is 173 cm⁻¹. That leaves out those under 146 cm⁻¹, which together add only 0.02.", "Optical vibrations at Γ, without the longitudinal shift, run from 58 to 2247 cm⁻¹, and number 39. The lowest one's kinetic energy is 99% N, and the highest one's 100% N. With the field that a long polar wave brings, the highest frequency in any direction is 2328 cm⁻¹."]}, "run_times": {"this_calculation": ["Our DFT code, r²SCAN0 DFPT Γ-point phonons with their ground state (14 atoms, 3×3×3 k-mesh): 9.7 min on 16 vCPUs (AMD EPYC).", "Our DFT code, r²SCAN DFPT Γ-point phonons with their ground state, 2 runs (14 atoms): 8 s (3×3×3 k-mesh) and 14 s (45 k-points) on 16 vCPUs.", "Our DFT code, r²SCAN0 single point (14 atoms, 3×3×3 k-mesh): 18 s on 16 vCPUs (Intel Xeon).", "Our DFT code, r²SCAN0 DFPT permittivity and Born charges with their ground state (14 atoms, 3×3×3 k-mesh): 4.9 min on 16 vCPUs (AMD EPYC).", "Together these used 4.1 vCPU-hours."]}}